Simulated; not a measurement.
{"formula": "WSi2", "space_group": "I4/mmm", "property": "phonon-limited electrical resistivity", "method": {"name": "Harmonic phonons and their coupling to the electrons by linear response in PBEsol, with spin–orbit coupling, and then the Boltzmann equation, whose result our own script scales to the converged plasma energy", "program": "dft", "known_error": "In our tests on 16 heavy metals it gave 0.6 to 1.3 times the measured resistivities, and typically 0.85 times."}, "notes": ["The mesh of phonons stands for a supercell 12 Å wide. The electrons' smearing of 0.4 eV, with which the phonons were calculated, can hide a weak charge-density wave.", "The resistivity that is given without an axis is the inverse of the conductivity's mean over directions, the mean free path is a mean too, and the plasma energy a root mean square.", "In our tests on 19 superconductors, which were without spin–orbit coupling, λ in PBEsol missed the value inferred from experiment by a factor of 1.4 on average.", "It's in PBEsol since the DFT code's linear response in r²SCAN doesn't take spin–orbit coupling."], "caution": "Some of these results are doubtful; see the notes after them.", "values": {"resistivity_300K_microohm_cm": 11, "resistivity_by_axis_300K_microohm_cm": {"a": 13, "c": 8.8}, "resistivity_rise_300K_percent_per_K": 0.41, "resistivity_77K_microohm_cm": 1.1, "resistivity_of_8nm_wire_along_best_of_three_axes_300K_microohm_cm": 25, "current_weighted_mean_free_path_300K_nm": 45, "drude_lifetime_300K_fs": 60, "electronic_thermal_conductivity_by_wiedemann_franz_300K_W_per_m_K": 66, "plasma_energy_eV": 2.7, "root_mean_square_fermi_speed_1e6_m_per_s": 0.71, "states_of_both_spins_at_fermi_level_per_eV_per_atom": 0.07, "electron_phonon_coupling_lambda": 0.08, "transport_electron_phonon_coupling": 0.08, "phonon_energy_below_which_half_of_the_transport_coupling_lies_meV": 24}, "measured": ["The measured resistivity is 11.2 μΩ cm, along c, at 300 K, on a single crystal (Koster et al., Chemistry of Materials, 2023).", "The measured resistivity is 14.3 μΩ cm, in the basal plane, at 300 K, on a single crystal (Koster et al., Chemistry of Materials, 2023).", "A measured resistivity includes scattering by defects, and in a magnet by spins.", "Measured: plasma energy 1.8 eV (along c, optical).", "Measured: resistivity 12.5 μΩ cm (tetragonal, C11).", "Measured: resistivity 12.9 μΩ cm (tetragonal, MoSi2 type, single crystal, along c, 298 K).", "Measured: resistivity 70 μΩ cm.", "Measured: resistivity 12.9 μΩ cm (single crystal, along c, 293 K)."], "structure": {"cell": {"a": 3.212, "c": 7.803}, "sites": [["W", "2a", 0, 0, 0], ["Si", "4e", 0, 0, 0.3349]], "relaxed_in": "r²SCAN", "starting_structure": "a measured one from the Crystallography Open Database"}, "ground_state": {"method": "r²SCAN", "program": "dft", "energy_above_hull_meV_per_atom": 0, "magnetic_order": "none"}, "notes_on_the_results": {"notes": ["The values aren't for the structure given, but for the one to which it relaxes again in PBEsol without spin–orbit coupling, where its volume is 0.4% smaller.", "In μΩ cm, the resistivity is 1207 times the transport coupling, λ_tr, over the square of the plasma energy in eV, times 0.89 for how fully 300 K excites the phonons, and times 0.99 for the rest: the current favours the states that scatter least, and the bands change within kT of the Fermi level. The rise with temperature and the value at 77 K are by Ziman's formula, which at 77 K lay 10 to 80% above the full Boltzmann equation in our tests.", "The wire is a square one along c, the best of three directions at right angles, whose walls scatter every electron diffusely.", "The mean free path isn't scaled to the converged plasma energy, and its convergence with the mesh for the Fermi surface wasn't checked. With an eighth of the points on the mesh for the Fermi surface, the resistivity comes out 3% higher, and changes by up to 3% along single directions, and the wire's differs by under 1%. The full mesh's density of states is within 3% of the converged one. The phonons' own mesh wasn't refined. The phonons were calculated directly at only some of the wavevectors that would double the primitive cell, so an instability there could be missed. They are only interpolated at q = (0.5, 0, 0.5) in the reciprocal axes of the cell that is given.", "The remaining notes are on the crystal's structure and ground state.", "Learned potentials relaxed some other structures of this formula and put them higher, and DFT didn't calculate them, so one may still be lower."]}, "run_times": {"this_property": ["PBEsol single point (3 atoms, 200 k-points): 1 s on 4 vCPUs (AMD EPYC).", "PBEsol relaxation, 2 runs (3 atoms): 7 s (972 k-points, 5 steps) and 13 s (5,400 k-points, 4 steps) on 4 vCPUs.", "PBEsol+SOC DFPT electron–phonon coupling with its ground state, Boltzmann resistivity and Eliashberg equations (3 atoms, 864 k-points, 32-point q-mesh, 16,384-point fine k- and q-mesh): 11 min on 60 vCPUs (AMD EPYC).", "Together these used 11 vCPU-hours."]}}